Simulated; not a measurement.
{"conductor": "RuAl (CsCl type)", "space_group": "Pm-3m (221)", "shape": "a free-standing wire along [111]", "atoms_in_the_bare_cut's_repeat": "Al10Ru10", "nominal_diameter_nm_at_r²SCAN's_lattice": 0.81, "series": ["The wires of RuAl (CsCl type) along [111]", "Conductors' bare wires of about 0.8 nm in diameter"], "about": "The ballistic conductance counts the channels that are open along the current, with the atoms at rest. It's the most that this perfect periodic structure could pass, with ideal contacts, and isn't a resistivity: a real line conducts far less once it's longer than a mean free path, and roughness can scatter its surface's states most.", "method": "Plane-wave PAW DFT in VASP, in r²SCAN, PBEsol, RPBE and PBEsol+SOC, at 450 eV, with the datasets Al and Ru_pv, about 11 Å of vacuum and no dipole correction. The structure is r²SCAN's, and in PBEsol and RPBE it's scaled evenly to that method's own bulk volume, without being relaxed again. PBEsol+SOC adds spin–orbit coupling to PBEsol's converged potential, without further self-consistency. The self-consistent run, which gives the work function, has a Gaussian smearing of 0.06 eV, and k-points that span 60 Å or more. In its fixed potential we took the bands and their slopes at 39 k-points in r²SCAN, on a mesh that is 3 times as fine near the Fermi level. Our own script then continued each level linearly across its cell of that mesh, found the chemical potential at 300 K, and averaged the number of open channels over the electrons' energies. The bulk's values are calculated likewise, along the same direction. The nominal diameter and cross-section are those of a cylinder that holds the conductor's atoms at the bulk's mean volume for an atom. The excess energy is at 0 K, over as much of the bulk crystal as its atoms make. 1 fΩ m² is 10⁻¹⁵ Ω m², and one quantum is 77.5 µS.", "structure_found_by": "Of the round cuts of about this diameter through the crystal, we took the one that breaks the fewest bonds for its girth and keeps near the formula, by a count of bonds and not by DFT. It keeps r²SCAN's bulk lattice along its axis, in the shortest repeat. PBEsol relaxed all its atoms, both as cut and from a shaken start with no symmetry. The shaken one ended no lower, to within 7 meV, so r²SCAN then relaxed the other. Longer repeats and other packings weren't searched, so it needn't be the lowest form, and a real wire might reconstruct or break up. r²SCAN's relaxation has 0.1 eV of smearing, and k-points that span 40 Å or more. With those it also tried a start with parallel moments and one with mixed signs. The cell is 0.034 eV lower with moments, so it was relaxed again with them. r²SCAN's final run at that structure had a largest moment of 0.52 μB and a conductance along [111] of 0.564 per fΩ m². It started from the relaxation's moments on the atoms, which needn't restart the relaxation's state. Another start ended 25 meV lower, with a largest moment of 0.58 μB and a conductance along [111] of 0.374 per fΩ m². On k-points that span 150 Å, a new start gained 29.0 meV at best. We then relaxed it once more, from that other start, with those k-points and the final run's smearing, and with each stage taking the last one's density. It then lay 31 meV below the first of those two states. The results are all at this last structure, where the other methods start from its moments, and take a start from larger ones only if it ends over 3 meV lower. Another magnetic order may be lower still.", "tests": "Our sums gave free electrons' exact conductance within 1% in one, two and three dimensions, but they can miscount at a node or a small gap, usually upwards, unless the mesh there is very fine. Several metals' bulk conductances are within about 1% of those that a second code, our DFT code, gave by another method, and CoSi's and CuAl2's within 3%. A finer mesh moved most tested bulks' by at most about 1%. In six wires, of Cu, Ru, Mo, NiAl, CoSi and NbAs, a cutoff of 600 eV, 5 Å more vacuum or denser k-points in the self-consistent run moved r²SCAN's conductance by at most 1.3%, its excess energy by 0.2% and its work function by 0.09 eV (2%). Two other settings matter more. ", "lab_check": "The conductance hasn't been checked against measurements. The work functions missed our check, on 24 clean faces of ten elements, in films of 1.5 nm or more, against Derry, Kern and Worth's recommended values (as arXiv:1902.07811 quotes them). On average r²SCAN's were 0.28 eV (5.9%) off, PBEsol's 0.20 eV (4.2%) and RPBE's 0.41 eV (8.7%), mostly too low, where our mark was 5%. Their changes between faces were 38 to 43% off, against a mark of 35%, though about 89% had the right sign.", "doubts": ["Some of these results are doubtful; see the notes after them."], "results": {"r²SCAN": {"ballistic_conductance_along": {"[111]": {"in_quanta_of_2e2_over_h": 2.44, "per_area_of_the_cross_section_per_fOhm_m2": 0.369, "the_bulk's_per_fOhm_m2": 1.39, "over_the_bulk's": 0.266, "quanta_with_the_chemical_potential_shifted_by_eV": {"-0.2": 2.38, "-0.1": 2.56, "+0.1": 3.67, "+0.2": 3.33}, "percent_in_the_up_spin": 53, "conductivity_over_the_bulk's_if_all_states_had_one_lifetime": 0.102}}, "density_of_states_at_the_chemical_potential_per_eV_and_atom_of_the_conductor": 0.515, "the_bulk's_density_of_states": 0.773, "work_function_eV": 4.4, "excess_energy_eV_per_atom": 1.114, "excess_energy_per_nominal_surface_J_m2": 2.72, "moments_in_the_atoms'_spheres_muB": {"least": -0.57, "most": 0.58, "sum": 0.51}}, "PBEsol": {"lengths_scaled_by": 0.9978, "ballistic_conductance_along": {"[111]": {"in_quanta_of_2e2_over_h": 3.08, "per_area_of_the_cross_section_per_fOhm_m2": 0.467, "the_bulk's_per_fOhm_m2": 1.39, "over_the_bulk's": 0.335, "quanta_with_the_chemical_potential_shifted_by_eV": {"-0.2": 3.29, "-0.1": 2.33, "+0.1": 4.19, "+0.2": 2.66}, "conductivity_over_the_bulk's_if_all_states_had_one_lifetime": 0.106}}, "density_of_states_at_the_chemical_potential_per_eV_and_atom_of_the_conductor": 0.948, "the_bulk's_density_of_states": 0.794, "work_function_eV": 4.5, "excess_energy_eV_per_atom": 1.161, "excess_energy_per_nominal_surface_J_m2": 2.85, "moments_in_the_atoms'_spheres_muB": "none"}, "RPBE": {"lengths_scaled_by": 1.0125, "ballistic_conductance_along": {"[111]": {"in_quanta_of_2e2_over_h": 2.99, "per_area_of_the_cross_section_per_fOhm_m2": 0.441, "the_bulk's_per_fOhm_m2": 1.35, "over_the_bulk's": 0.326, "quanta_with_the_chemical_potential_shifted_by_eV": {"-0.2": 2.51, "-0.1": 2.56, "+0.1": 3.49, "+0.2": 2.45}, "percent_in_the_up_spin": 50, "conductivity_over_the_bulk's_if_all_states_had_one_lifetime": 0.112}}, "density_of_states_at_the_chemical_potential_per_eV_and_atom_of_the_conductor": 0.91, "the_bulk's_density_of_states": 0.855, "work_function_eV": 4.3, "excess_energy_eV_per_atom": 0.967, "excess_energy_per_nominal_surface_J_m2": 2.3, "moments_in_the_atoms'_spheres_muB": {"least": -0.27, "most": 0.27, "sum": 0.01}}, "PBEsol+SOC": {"lengths_scaled_by": 0.9978, "ballistic_conductance_along": {"[111]": {"in_quanta_of_2e2_over_h": 2.5, "per_area_of_the_cross_section_per_fOhm_m2": 0.379, "the_bulk's_per_fOhm_m2": 1.36, "over_the_bulk's": 0.279, "quanta_with_the_chemical_potential_shifted_by_eV": {"-0.2": 2.82, "-0.1": 2.19, "+0.1": 3.27, "+0.2": 2.38}, "conductivity_over_the_bulk's_if_all_states_had_one_lifetime": 0.0591}}, "density_of_states_at_the_chemical_potential_per_eV_and_atom_of_the_conductor": 1.03, "the_bulk's_density_of_states": 0.787}}, "agreement_on_the_conductance_per_area": {"[111]": {"range_across_methods_as_percent_of_their_mean": 24, "it_is": "below the bulk's in every method"}}, "inside_the_wire": {"about": "In r²SCAN. The shares of the conductance along [111] weigh each state by its projections on the atoms' spheres, which favour d orbitals.", "a_bond_joins_atoms_of_the_ideal_cut_within_A": 3.1, "percent_of_the_bulk's_bonds_lost": 31, "mean_change_in_a_bond's_length_percent": -1.8, "widest_distance_across_between_nuclei_A": 7.1, "percent_of_atoms_that_lost_a_bond": 80, "percent_of_the_conductance_on_those": 84}, "structure_in_r²SCAN": {"repeat_A": [[5.1668, 0.0, 0.0]], "currents'_directions": {"[111]": [1.0, 0.0, 0.0]}, "atoms_A": [["Al", 2.594, 5.186, 6.865], ["Ru", -0.005, 5.135, 6.955], ["Ru", 1.729, 4.013, 8.897], ["Al", 4.298, 3.964, 8.982], ["Ru", 3.446, 2.756, 6.877], ["Al", 0.864, 6.403, 8.978], ["Al", 0.865, 2.748, 6.868], ["Ru", 3.446, 6.392, 8.975], ["Ru", 1.717, 3.967, 4.844], ["Al", 4.336, 4.002, 4.888], ["Ru", 1.718, 7.547, 6.91], ["Al", 4.336, 7.491, 6.903], ["Al", 0.887, 6.306, 4.926], ["Ru", 3.508, 6.355, 4.842], ["Ru", 0.003, 5.185, 11.002], ["Ru", 0.003, 1.605, 8.934], ["Al", 2.552, 5.148, 10.962], ["Al", 2.552, 1.657, 8.947], ["Ru", 3.378, 2.796, 11.005], ["Al", 0.83, 2.843, 10.925]], "their_moments_muB": [0.0, 0.02, 0.11, -0.01, 0.09, 0.0, 0.0, 0.09, -0.3, 0.01, -0.3, 0.01, 0.02, -0.57, 0.41, 0.41, -0.02, -0.02, 0.58, -0.02]}, "notes_on_the_results": {"doubts": ["It has moments in r²SCAN, unlike the bulk in these runs. r²SCAN tends to overestimate a metal's moments, so they may be too large or spurious.", "The methods differ by over half on the largest moment, which is part of their spread.", "In r²SCAN two starts ended in different states of the spins, and this is the lowest that we found.", "In r²SCAN the conductance changes by over half within 0.1 eV of the chemical potential, so a small error in the levels would move it much."]}, "run_times": ["r²SCAN relaxation of a bulk crystal, in VASP (2 atoms): 20 s on 16 vCPUs (AMD EPYC).", "r²SCAN bands of a bulk crystal, in VASP (2 atoms): 431 s on 16 vCPUs (Intel Xeon).", "PBEsol relaxation of a bulk crystal, in VASP, 2 runs (2 atoms): 6 to 12 s each on 16 vCPUs (AMD EPYC, Intel Xeon).", "PBEsol bands of a bulk crystal, in VASP (2 atoms): 132 s on 16 vCPUs (Intel Xeon).", "RPBE relaxation of a bulk crystal, in VASP, 2 runs (2 atoms): 7 to 16 s each on 16 vCPUs (AMD EPYC).", "RPBE bands of a bulk crystal, in VASP (2 atoms): 176 s on 16 vCPUs (Intel Xeon).", "PBEsol bands with spin–orbit coupling of a bulk crystal, in VASP (2 atoms): 924 s on 16 vCPUs (AMD EPYC).", "PBEsol relaxation of a wire, in VASP, 2 runs (20 atoms): 284 to 404 s each on 32 vCPUs (AMD EPYC).", "r²SCAN relaxation of a wire, in VASP, 2 runs (20 atoms): 174 to 356 s each on 32 vCPUs (AMD EPYC).", "r²SCAN single point of a wire, in VASP, 8 runs (20 atoms): 251 to 1,015 s each on 32 vCPUs (AMD EPYC, Intel Xeon).", "r²SCAN relaxation of a wire, in VASP, which ended unfinished (20 atoms): 459 s on 32 vCPUs (AMD EPYC).", "r²SCAN bands of a wire, in VASP, 2 runs (20 atoms): 1,506 to 1,972 s each on 32 vCPUs (AMD EPYC).", "r²SCAN single point of a bulk crystal, in VASP (2 atoms): 97 s on 16 vCPUs (AMD EPYC).", "PBEsol bands of a wire, in VASP, 2 runs (20 atoms): 936 to 1,474 s each on 32 vCPUs (AMD EPYC, Intel Xeon).", "PBEsol single point of a wire, in VASP, 2 runs (20 atoms): 172 to 273 s each on 32 vCPUs (AMD EPYC).", "PBEsol single point of a bulk crystal, in VASP (2 atoms): 22 s on 16 vCPUs (AMD EPYC).", "RPBE bands of a wire, in VASP, 2 runs (20 atoms): 970 to 1,354 s each on 32 vCPUs (AMD EPYC, Intel Xeon).", "RPBE single point of a wire, in VASP, 2 runs (20 atoms): 216 to 223 s each on 32 vCPUs (AMD EPYC, Intel Xeon).", "RPBE single point of a bulk crystal, in VASP (2 atoms): 40 s on 16 vCPUs (Intel Xeon).", "PBEsol bands with spin–orbit coupling of a wire, in VASP, 2 runs (20 atoms): 1,734 to 2,480 s each on 32 vCPUs (AMD EPYC, Intel Xeon).", "r²SCAN relaxation and then bands of a wire, in VASP (20 atoms): 4,741 s on 32 vCPUs (AMD EPYC)."]}